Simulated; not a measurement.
{"formula": "Rb2PO3F", "space_group": "Pnma", "property": "infrared spectrum", "method": {"name": "r²SCAN, from the harmonic vibrations at Γ and the Born charges", "program": "dft", "known_error": "In our tests of r²SCAN on 200 measured infrared and Raman lines of 41 crystals, half of the frequencies were within 1.6% and nine in ten within 7%, soft ones worst, but no intensity was compared with a measurement."}, "notes": ["By symmetry, the optical modes are 13Ag + 8B1g + 13B2g + 8B3g, seen in Raman spectra alone; 12B1u + 7B2u + 12B3u, seen in infrared spectra alone; and 8Au, seen in neither.", "Only a few kinds of bond are examined in naming a mode's motion, so it may also stretch others.", "The lines are at their harmonic, transverse frequencies. Stability away from Γ wasn't calculated. Intensities are areas, averaged over directions and for a mole of the formula as it's written. A relative one has the largest as 100, and is null where symmetry forbids the line. Brackets give the direction of the field that is absorbed. Only the main shares of the kinetic energy are given.", "The remaining notes are on the crystal's structure and ground state.", "The gap in r²SCAN is typically 20 to 30% too narrow, by our tests."], "caution": "Some of these results are doubtful; see the notes after them.", "values": {"infrared_active_lines": 31, "strongest_line_cm-1": 1163, "its_intensity_km_per_mol": 716, "total_intensity_km_per_mol": 2434, "highest_polar_longitudinal_frequency_cm-1": 1218, "lines": [{"frequency_cm-1": 24, "symmetry": "Au", "relative_intensity": null, "raman_active": false, "kinetic_energy": "Rb 42%, F 35%, O 20%"}, {"frequency_cm-1": 39, "symmetry": "B3g", "relative_intensity": null, "raman_active": true, "kinetic_energy": "Rb 54%, O 26%, F 20%"}, {"frequency_cm-1": 43, "symmetry": "Ag", "relative_intensity": null, "raman_active": true, "kinetic_energy": "Rb 58%, O 29%"}, {"frequency_cm-1": 54, "symmetry": "B1g", "relative_intensity": null, "raman_active": true, "kinetic_energy": "Rb 54%, O 34%"}, {"frequency_cm-1": 57, "symmetry": "B1u (∥ c)", "relative_intensity": 0, "raman_active": false, "kinetic_energy": "Rb 77%"}, {"frequency_cm-1": 62, "symmetry": "Ag", "relative_intensity": null, "raman_active": true, "kinetic_energy": "Rb 74%"}, {"frequency_cm-1": 62, "symmetry": "B3g", "relative_intensity": null, "raman_active": true, "kinetic_energy": "Rb 58%, O 27%"}, {"frequency_cm-1": 64, "symmetry": "B2g", "relative_intensity": null, "raman_active": true, "kinetic_energy": "Rb 92%"}, {"frequency_cm-1": 64, "symmetry": "Au", "relative_intensity": null, "raman_active": false, "kinetic_energy": "Rb 79%, O 17%"}, {"frequency_cm-1": 66, "symmetry": "B1g", "relative_intensity": null, "raman_active": true, "kinetic_energy": "Rb 94%"}, {"frequency_cm-1": 70, "symmetry": "Ag", "relative_intensity": null, "raman_active": true, "kinetic_energy": "Rb 94%"}, {"frequency_cm-1": 70, "symmetry": "B2u (∥ b)", "relative_intensity": 0, "raman_active": false, "kinetic_energy": "F 45%, O 35%, Rb 20%", "motion": "turns PO₃F groups"}, {"frequency_cm-1": 70, "symmetry": "B3g", "relative_intensity": null, "raman_active": true, "kinetic_energy": "O 83%", "motion": "turns PO₃F groups"}, {"frequency_cm-1": 73, "symmetry": "B3u (∥ a)", "relative_intensity": 0, "raman_active": false, "kinetic_energy": "Rb 98%"}, {"frequency_cm-1": 75, "symmetry": "B2u (∥ b)", "relative_intensity": 0, "raman_active": false, "kinetic_energy": "O 82%, Rb 17%", "motion": "turns PO₃F groups"}, {"frequency_cm-1": 77, "symmetry": "B2g", "relative_intensity": null, "raman_active": true, "kinetic_energy": "Rb 95%"}, {"frequency_cm-1": 79, "symmetry": "B3u (∥ a)", "relative_intensity": 0, "raman_active": false, "kinetic_energy": "Rb 79%"}, {"frequency_cm-1": 79, "symmetry": "Ag", "relative_intensity": null, "raman_active": true, "kinetic_energy": "Rb 86%"}, {"frequency_cm-1": 80, "symmetry": "B1g", "relative_intensity": null, "raman_active": true, "kinetic_energy": "F 52%, O 44%", "motion": "turns PO₃F groups"}, {"frequency_cm-1": 82, "symmetry": "B1u (∥ c)", "relative_intensity": 2, "raman_active": false, "kinetic_energy": "Rb 88%"}, {"frequency_cm-1": 86, "symmetry": "B2u (∥ b)", "relative_intensity": 2, "raman_active": false, "kinetic_energy": "Rb 63%, O 22%"}, {"frequency_cm-1": 89, "symmetry": "B3u (∥ a)", "relative_intensity": 0, "raman_active": false, "kinetic_energy": "Rb 98%"}, {"frequency_cm-1": 90, "symmetry": "Au", "relative_intensity": null, "raman_active": false, "kinetic_energy": "O 63%, Rb 18%"}, {"frequency_cm-1": 92, "symmetry": "B2g", "relative_intensity": null, "raman_active": true, "kinetic_energy": "Rb 63%"}, {"frequency_cm-1": 97, "symmetry": "Au", "relative_intensity": null, "raman_active": false, "kinetic_energy": "Rb 49%, O 32%, F 18%"}, {"frequency_cm-1": 97, "symmetry": "B1g", "relative_intensity": null, "raman_active": true, "kinetic_energy": "O 81%", "motion": "turns PO₃F groups"}, {"frequency_cm-1": 101, "symmetry": "B2g", "relative_intensity": null, "raman_active": true, "kinetic_energy": "F 44%, O 33%, Rb 23%", "motion": "turns PO₃F groups"}, {"frequency_cm-1": 102, "symmetry": "B3g", "relative_intensity": null, "raman_active": true, "kinetic_energy": "Rb 47%, F 31%"}, {"frequency_cm-1": 106, "symmetry": "Ag", "relative_intensity": null, "raman_active": true, "kinetic_energy": "O 40%, P 24%, Rb 19%", "motion": "shifts PO₃F groups"}, {"frequency_cm-1": 106, "symmetry": "B3u (∥ a)", "relative_intensity": 0, "raman_active": false, "kinetic_energy": "F 48%, O 30%, Rb 20%", "motion": "turns PO₃F groups"}, {"frequency_cm-1": 108, "symmetry": "B1u (∥ c)", "relative_intensity": 2, "raman_active": false, "kinetic_energy": "O 56%, F 34%", "motion": "turns PO₃F groups"}, {"frequency_cm-1": 108, "symmetry": "B2g", "relative_intensity": null, "raman_active": true, "kinetic_energy": "Rb 80%"}, {"frequency_cm-1": 111, "symmetry": "Ag", "relative_intensity": null, "raman_active": true, "kinetic_energy": "O 36%, F 31%, Rb 30%", "motion": "turns PO₃F groups"}, {"frequency_cm-1": 112, "symmetry": "B3g", "relative_intensity": null, "raman_active": true, "kinetic_energy": "O 55%, Rb 30%"}, {"frequency_cm-1": 113, "symmetry": "B1u (∥ c)", "relative_intensity": 5, "raman_active": false, "kinetic_energy": "Rb 51%, O 19%, F 19%"}, {"frequency_cm-1": 117, "symmetry": "Au", "relative_intensity": null, "raman_active": false, "kinetic_energy": "O 73%, P 15%"}, {"frequency_cm-1": 118, "symmetry": "B1u (∥ c)", "relative_intensity": 0, "raman_active": false, "kinetic_energy": "Rb 74%"}, {"frequency_cm-1": 121, "symmetry": "B2u (∥ b)", "relative_intensity": 13, "raman_active": false, "kinetic_energy": "O 49%, Rb 36%"}, {"frequency_cm-1": 123, "symmetry": "B1g", "relative_intensity": null, "raman_active": true, "kinetic_energy": "Rb 43%, O 43%"}, {"frequency_cm-1": 126, "symmetry": "B1u (∥ c)", "relative_intensity": 6, "raman_active": false, "kinetic_energy": "Rb 40%, O 31%, P 17%", "motion": "shifts PO₃F groups"}, {"frequency_cm-1": 128, "symmetry": "B3u (∥ a)", "relative_intensity": 14, "raman_active": false, "kinetic_energy": "Rb 37%, O 34%, P 19%", "motion": "shifts PO₃F groups"}, {"frequency_cm-1": 130, "symmetry": "Ag", "relative_intensity": null, "raman_active": true, "kinetic_energy": "Rb 38%, O 30%, P 17%", "motion": "shifts PO₃F groups"}, {"frequency_cm-1": 134, "symmetry": "B2g", "relative_intensity": null, "raman_active": true, "kinetic_energy": "Rb 40%, O 40%, P 17%"}, {"frequency_cm-1": 138, "symmetry": "B2g", "relative_intensity": null, "raman_active": true, "kinetic_energy": "O 44%, P 31%, F 18%", "motion": "shifts PO₃F groups"}, {"frequency_cm-1": 141, "symmetry": "B3u (∥ a)", "relative_intensity": 0, "raman_active": false, "kinetic_energy": "O 63%, P 30%", "motion": "shifts PO₃F groups"}, {"frequency_cm-1": 360, "symmetry": "B2u (∥ b)", "relative_intensity": 0, "raman_active": false, "kinetic_energy": "O 71%, F 28%", "motion": "bends PO₃F groups"}, {"frequency_cm-1": 360, "symmetry": "Ag", "relative_intensity": null, "raman_active": true, "kinetic_energy": "O 69%, F 30%", "motion": "bends PO₃F groups"}, {"frequency_cm-1": 360, "symmetry": "Au", "relative_intensity": null, "raman_active": false, "kinetic_energy": "O 71%, F 28%", "motion": "bends PO₃F groups"}, {"frequency_cm-1": 361, "symmetry": "B3u (∥ a)", "relative_intensity": 0, "raman_active": false, "kinetic_energy": "O 69%, F 30%", "motion": "bends PO₃F groups"}, {"frequency_cm-1": 364, "symmetry": "B1g", "relative_intensity": null, "raman_active": true, "kinetic_energy": "O 70%, F 29%", "motion": "bends PO₃F groups"}, {"frequency_cm-1": 365, "symmetry": "B3g", "relative_intensity": null, "raman_active": true, "kinetic_energy": "O 70%, F 29%", "motion": "bends PO₃F groups"}, {"frequency_cm-1": 365, "symmetry": "B2g", "relative_intensity": null, "raman_active": true, "kinetic_energy": "O 68%, F 30%", "motion": "bends PO₃F groups"}, {"frequency_cm-1": 370, "symmetry": "B1u (∥ c)", "relative_intensity": 0, "raman_active": false, "kinetic_energy": "O 72%, F 27%", "motion": "bends PO₃F groups"}, {"frequency_cm-1": 512, "symmetry": "B3u (∥ a)", "relative_intensity": 6, "raman_active": false, "kinetic_energy": "O 51%, F 35%", "motion": "bends PO₃F groups"}, {"frequency_cm-1": 514, "symmetry": "Ag", "relative_intensity": null, "raman_active": true, "kinetic_energy": "O 51%, F 39%", "motion": "bends PO₃F groups"}, {"frequency_cm-1": 514, "symmetry": "B1u (∥ c)", "relative_intensity": 1, "raman_active": false, "kinetic_energy": "O 54%, F 33%", "motion": "bends PO₃F groups"}, {"frequency_cm-1": 516, "symmetry": "B2g", "relative_intensity": null, "raman_active": true, "kinetic_energy": "O 53%, F 38%", "motion": "bends PO₃F groups"}, {"frequency_cm-1": 520, "symmetry": "B1u (∥ c)", "relative_intensity": 9, "raman_active": false, "kinetic_energy": "O 66%, P 23%", "motion": "bends PO₃F groups"}, {"frequency_cm-1": 520, "symmetry": "Au", "relative_intensity": null, "raman_active": false, "kinetic_energy": "O 69%, P 24%", "motion": "bends PO₃F groups"}, {"frequency_cm-1": 521, "symmetry": "B2u (∥ b)", "relative_intensity": 11, "raman_active": false, "kinetic_energy": "O 69%, P 24%", "motion": "bends PO₃F groups"}, {"frequency_cm-1": 522, "symmetry": "Ag", "relative_intensity": null, "raman_active": true, "kinetic_energy": "O 69%, P 23%", "motion": "bends PO₃F groups"}, {"frequency_cm-1": 524, "symmetry": "B3g", "relative_intensity": null, "raman_active": true, "kinetic_energy": "O 69%, P 23%", "motion": "bends PO₃F groups"}, {"frequency_cm-1": 525, "symmetry": "B1g", "relative_intensity": null, "raman_active": true, "kinetic_energy": "O 69%, P 23%", "motion": "bends PO₃F groups"}, {"frequency_cm-1": 531, "symmetry": "B3u (∥ a)", "relative_intensity": 0, "raman_active": false, "kinetic_energy": "O 71%, P 20%", "motion": "bends PO₃F groups"}, {"frequency_cm-1": 531, "symmetry": "B2g", "relative_intensity": null, "raman_active": true, "kinetic_energy": "O 70%, P 19%", "motion": "bends PO₃F groups"}, {"frequency_cm-1": 659, "symmetry": "B3u (∥ a)", "relative_intensity": 58, "raman_active": false, "kinetic_energy": "P 50%, F 44%", "motion": "stretches P–F"}, {"frequency_cm-1": 671, "symmetry": "B1u (∥ c)", "relative_intensity": 0, "raman_active": false, "kinetic_energy": "P 49%, F 43%", "motion": "stretches P–F"}, {"frequency_cm-1": 676, "symmetry": "Ag", "relative_intensity": null, "raman_active": true, "kinetic_energy": "P 51%, F 40%", "motion": "stretches P–F"}, {"frequency_cm-1": 690, "symmetry": "B2g", "relative_intensity": null, "raman_active": true, "kinetic_energy": "P 50%, F 38%", "motion": "stretches P–F"}, {"frequency_cm-1": 998, "symmetry": "B3u (∥ a)", "relative_intensity": 13, "raman_active": false, "kinetic_energy": "O 93%", "motion": "stretches P–O symmetrically"}, {"frequency_cm-1": 999, "symmetry": "B1u (∥ c)", "relative_intensity": 0, "raman_active": false, "kinetic_energy": "O 92%", "motion": "stretches P–O symmetrically"}, {"frequency_cm-1": 1003, "symmetry": "Ag", "relative_intensity": null, "raman_active": true, "kinetic_energy": "O 92%", "motion": "stretches P–O symmetrically"}, {"frequency_cm-1": 1005, "symmetry": "B2g", "relative_intensity": null, "raman_active": true, "kinetic_energy": "O 91%", "motion": "stretches P–O symmetrically"}, {"frequency_cm-1": 1153, "symmetry": "Ag", "relative_intensity": null, "raman_active": true, "kinetic_energy": "O 55%, P 45%", "motion": "stretches P–O antisymmetrically"}, {"frequency_cm-1": 1155, "symmetry": "B1u (∥ c)", "relative_intensity": 94, "raman_active": false, "kinetic_energy": "O 55%, P 45%", "motion": "stretches P–O antisymmetrically"}, {"frequency_cm-1": 1162, "symmetry": "Au", "relative_intensity": null, "raman_active": false, "kinetic_energy": "O 55%, P 45%", "motion": "stretches P–O antisymmetrically"}, {"frequency_cm-1": 1163, "symmetry": "B3g", "relative_intensity": null, "raman_active": true, "kinetic_energy": "O 55%, P 45%", "motion": "stretches P–O antisymmetrically"}, {"frequency_cm-1": 1163, "symmetry": "B2u (∥ b)", "relative_intensity": 100, "raman_active": false, "kinetic_energy": "O 55%, P 45%", "motion": "stretches P–O antisymmetrically"}, {"frequency_cm-1": 1164, "symmetry": "B1g", "relative_intensity": null, "raman_active": true, "kinetic_energy": "O 55%, P 45%", "motion": "stretches P–O antisymmetrically"}, {"frequency_cm-1": 1165, "symmetry": "B2g", "relative_intensity": null, "raman_active": true, "kinetic_energy": "O 55%, P 45%", "motion": "stretches P–O antisymmetrically"}, {"frequency_cm-1": 1202, "symmetry": "B3u (∥ a)", "relative_intensity": 0, "raman_active": false, "kinetic_energy": "O 55%, P 45%", "motion": "stretches P–O antisymmetrically"}]}, "structure": {"cell": {"a": 7.898, "b": 6.116, "c": 10.511}, "sites": [["Rb", "4c", 0.0037, 0.25, 0.2158], ["Rb", "4c", 0.1713, 0.25, 0.5796], ["P", "4c", 0.2421, 0.25, 0.9158], ["O", "4c", 0.3068, 0.25, 0.0511], ["O", "8d", 0.2251, 0.5417, 0.343], ["F", "4c", 0.0346, 0.25, 0.933]], "relaxed_in": "r²SCAN", "starting_structure": "a measured one from the Crystallography Open Database"}, "ground_state": {"method": "r²SCAN", "program": "dft", "energy_above_hull_meV_per_atom": 0, "magnetic_order": "none"}, "notes_on_the_results": {"notes": ["The second strongest line, at 1155 cm⁻¹, is 94% as strong as the strongest, so a small error could make them change places.", "The Born charges, as means over directions and each element's atoms, are 1.24 for Rb, 2.95 for P, −1.46 for O and −1.04 for F. A line's dipole needn't follow from the mean Born charges, since their principal values run from −2.10 to −1.06 for O and from −1.83 to −0.63 for F.", "The lowest vibration at Γ, at 24 cm⁻¹, is too near zero to tell whether the crystal would distort."]}, "run_times": {"this_property": ["r²SCAN DFPT Γ-point phonons, permittivity and Born charges with their ground state (28 atoms, 24 k-points, further k-points of its own for the field's response): 79 s on 16 vCPUs (AMD EPYC)."]}}